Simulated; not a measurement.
{"formula": "CaMgPt2Ge2", "space_group": "P-3m1", "property": "optical response and colour of a metal", "method": {"name": "r²SCAN", "program": "dft", "known_error": "In our tests on 21 metals, its reflectance near 633 nm missed the measured one by 4 percentage points in the median, but by 19 to 28 in copper, TiN and AuAl₂, and in an earlier test by 38 in VN."}, "notes": ["The spectrum is that of independent particles, without local fields or spin–orbit coupling. The free electrons' damping isn't calculated, but taken as 0.1 eV. The transitions between bands are smeared by 0.1 eV, and their lifetimes, which would smooth peaks and dips, are left out.", "A reflectance is a flat surface's at normal incidence, and the colour is that of its mirror reflection in daylight. They and ε are means over polarisations. The film is free-standing and has that mean ε, and the sunlight is AM1.5G. The sphere is far smaller than the wavelength, and a value for a range is a mean over photon energy. The dip is the lowest clear local minimum from 390 to 750 nm, and its place is only rough.", "The lowest plasmon is taken as the first energy at which ε₁ rises through zero with an ε₂ under 2, or under 5 if that zero is sharp. The strongest peak of energy loss can lie far higher. Over 8 eV ε₁ often grazes zero, so the plasmon can be many eV wide, and another zero could have counted. Its energy hasn't been tested against measurement."], "structure": {"cell": {"a": 4.312, "c": 7.014}, "sites": [["Ca", "1a", 0, 0, 0], ["Mg", "1b", 0, 0, 0.5], ["Pt", "2d", "1/3", "2/3", 0.306], ["Ge", "2d", "1/3", "2/3", 0.7097]], "relaxed_in": "r²SCAN", "starting_structure": "a calculated one from the Alexandria database"}, "values": {"unscreened_plasma_energy_of_free_electrons_eV": 5.81, "least_unscreened_plasma_energy_over_polarisations_eV": 3.23, "polarisation_of_plasmon_and_onset": "across c", "lowest_plasmon_eV": 15.58, "interband_onset_eV": null, "reflectance_percent": {"450 nm": 36, "550 nm": 58, "633 nm": 65, "650 nm": 64}, "permittivity_at_633_nm": {"ε1": -4.1, "ε2": 8.6}, "dip_in_reflectance": {"wavelength_nm": 440, "reflectance_percent": 36}, "interband_ε2": {"0.5 eV": 14, "0.75 eV": 15, "1 eV": 22, "1.25 eV": 21, "1.5 eV": 13, "2 eV": 8.1, "3 eV": 11, "5 eV": 6.7}, "plasmonic_quality_−ε1/ε2_at_633_nm": 0.47, "colour_CIELAB": {"L*": 80, "a*": 3, "b*": 22, "C*": 22}, "sunlight_absorbed_by_an_opaque_piece_percent": 41, "daylight_through_a_10_nm_film_percent": 46, "width_of_hyperbolic_range_eV": 0.49, "absorption_of_a_small_sphere_in_water_um2_per_um3": {"400 to 700 nm": 25, "700 to 1350 nm": 4.7}, "mean_interband_ε2_from_800_to_2500_nm": 18}, "ground_state": {"method": "r²SCAN", "program": "dft", "energy_above_hull_meV_per_atom": 0, "magnetic_order": "none"}, "notes_on_the_results": {"notes": ["The free electrons' plasma energy is 5.81 eV (6.7 across c and 3.2 along c). The plasmon is given for light polarised across c, where the crystal conducts best. That polarisation's ε₁ first rises through zero at 2.74 eV, but with an ε₂ of 6.1 that is too damped to count as a plasmon. The lowest zero that is sharp, or has little loss, is the plasmon at 15.58 eV.", "Up to 8 eV, the mean ε₂ of the transitions between bands has local peaks of 22 at 1.1 eV and 11 at 3.1 eV. For light polarised across c, the ε₂ of the transitions between bands is already over 1 at 0.3 eV, the lowest energy that is looked at, so no onset is given. A clear window, in which it stays under 1 just above the plasmon, is looked for only where the plasmon lies under 5 eV.", "At 633 nm, by axis, ε is −13 + 7.7i across c and 14 + 10i along c. Depending on the polarisation, it reflects 78% across c and 40% along c, a contrast of 38 points.", "Between 0.5 and 5 eV, a small sphere of it in water absorbs with its most prominent peak at 2.40 eV, where its cross-section for each volume is 40 μm² per μm³ and ε is −3.4 + 4.7i for the polarisation that absorbs most. By 5 eV that cross-section has risen further, to 60. The sphere's plasmon needs ε₁ near −3.5 and a small ε₂.", "From 1.56 eV to 2.05 eV the crystal is hyperbolic: ε₁ is negative for one polarisation and positive for another, and in both larger in size than ε₂. The loss matters least at 1.89 eV, where ε is −15 + 9.5i across c and 13 + 8.8i along c. Its lower end is set by the positive ε₁, and just beyond it ε is 6.8 + 7.1i along c. Its upper end is set by the positive ε₁, and just beyond it ε is 14 + 14i along c."]}, "run_times": {"this_property": ["r²SCAN single point with independent-particle optics (6 atoms, 600 k-points, 49 empty bands): 18 min on 4 vCPUs (AMD EPYC)."]}}